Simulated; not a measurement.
{"formula": "Ce6PuCoSn2", "space_group": "Fm-3m", "property": "electric field gradients and quadrupole couplings", "method": {"name": "r²SCAN", "program": "dft", "known_error": "In our tests on 74 crystals, none a known magnet or with a U, 83 quadrupole couplings lay typically 10% from the measured ones, but small ones can be far off, and in four salts with nearly degenerate d orbitals Fe's Mössbauer splittings were mostly 1.6 to 3 times too large."}, "notes": ["The gradients are for atoms at rest. Vzz is the tensor's principal value of largest size, in 10²¹ V/m², and η its asymmetry.", "Nothing at Ce counts as a value, since the f shell may be partly filled, and this calculation can't be relied on for which of its orbitals are filled.", "Spin–orbit coupling is left out, which can move the gradients at and beside Ce, Pu and Sn. In our tests it moved some heavy elements' by next to nothing, and Bi's in Bi₂Se₃ by over half.", "The gradients are those of the magnetic state, whose order, uneven filling of the orbitals or slight distortion can give a site a gradient or an asymmetry that the structure's symmetry forbids.", "The remaining notes are on the crystal's structure and ground state.", "r²SCAN leaves the 4f electron of trivalent Ce at the Fermi level, which can make an insulator a metal. A partly filled 4f shell has several states in r²SCAN, and a calculation can end in one that is up to 0.1 eV per atom above the lowest. r²SCAN puts the magnetic metals Cr, Fe and Co too low in energy beside many of their compounds, so one that has been made can seem unstable, most of all where that element is among its competing phases.", "DFT can miss strong correlation in the 5f bands of plutonium, so the real states at the Fermi level may be quite different."], "caution": "Some of these results are doubtful; see the notes after them.", "structure": {"cell": {"a": 10.163}, "sites": [["Ce", "24e", 0.242, 0, 0], ["Pu", "4a", 0, 0, 0], ["Co", "4b", 0.5, 0.5, 0.5], ["Sn", "8c", 0.25, 0.25, 0.25]], "relaxed_in": "r²SCAN", "starting_structure": "a calculated one from the Alexandria database"}, "values": {"sites": null}, "ground_state": {"method": "r²SCAN", "program": "dft", "energy_above_hull_meV_per_atom": 5, "magnetic_order": "antiferromagnetic"}, "notes_on_the_results": {"notes": ["At Ce, Vzz = +9.52 along ⟨100⟩ (along its bonds to Co and Pu) and η = 0.01.", "Vzz at other sites: Pu −0.80, Co −0.21, Sn +0.01. Vzz at Pu is unsure, since the f shell may be partly filled, and this calculation can't be relied on for which of its orbitals are filled. Vzz at Sn is unsure, since it changes much with the k-points.", "At another element's site that isn't called unsure, a coarser mesh of k-points may change the gradient by up to a quarter, or by 0.04 × 10²¹ V/m² where it is small.", "The remaining notes are on the crystal's structure and ground state.", "DFT often gives a metal weak moments that the real one lacks, so this one's may not be real."]}, "run_times": {"this_property": ["r²SCAN single point with electric field gradients, 2 runs (20 atoms, spin-polarised): 51 s (196 k-points) and 78 s (392 k-points) on 16 vCPUs (AMD EPYC)."]}}